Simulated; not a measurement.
{"formula": "CaGa2O4", "space_group": "Pna2_1", "property": "the electronic and static permittivities, Born charges and optical vibrations at Γ", "method": {"name": "the dielectric response, starting from the crystal as relaxed in r²SCAN+rVV10", "program": "our DFT code", "run_in": "r²SCAN+rVV10", "as_run": ["Our DFT code calculated the response to a field by perturbation theory in r²SCAN, and the vibrations at Γ from displacements in r²SCAN+rVV10, for the relaxed crystal."], "by_quantity": ["birefringence: r²SCAN, of the electrons alone, at long wavelengths; in size", "electronic permittivity: r²SCAN", "refractive index: r²SCAN, of the electrons alone, at long wavelengths"], "in_general": "Perturbation theory gives the electronic permittivity and, except in most magnets, the Born charges. Where it can't take the ground state's functional, another stands in. Harmonic vibrations give the ions' part. Against measurements, r²SCAN's electronic permittivity was typically 5% off (HSE06's 2%), at worst 31% high or 66% low, and the top frequency 3%. Across 120 crystals, r²SCAN's static permittivity was typically 4% off below 20, and 21% above. Our DFT code gives the electrons' response and force constants. A repeat uses VASP. Our own scripts take slopes where runs give only forces or Berry phases, impose symmetry and sum rules, find the modes, and apply Gonze and Lee's formulas."}, "notes": ["Our DFT code calculated the response to a field by perturbation theory in r²SCAN, and the vibrations at Γ from displacements in r²SCAN+rVV10, for the relaxed crystal."], "structure": {"cell": {"a": 10.311, "b": 7.665, "c": 9.089}, "sites": [["Ca", "4a", 0.1152, -0.0009, 0], ["Ca", "4a", 0.178, 0.4903, 0.0495], ["Ga", "4a", 0.0931, 0.687, 0.6742], ["Ga", "4a", 0.1181, 0.283, 0.6757], ["Ga", "4a", 0.1276, 0.6915, 0.3471], ["Ga", "4a", 0.1524, 0.2379, 0.348], ["O", "4a", 0.032, 0.4759, 0.6098], ["O", "4a", 0.0443, 0.2424, 0.8573], ["O", "4a", 0.0477, 0.1694, 0.1964], ["O", "4a", 0.0937, 0.1307, 0.5187], ["O", "4a", 0.177, 0.6617, 0.849], ["O", "4a", 0.1969, 0.4701, 0.3195], ["O", "4a", 0.2062, 0.7438, 0.5247], ["O", "4a", 0.2023, 0.7971, 0.1817]], "relaxed_in": "r²SCAN+rVV10", "starting_structure": "a measured one from the Crystallography Open Database"}, "values": {"electronic_permittivity": "3.31 (in r²SCAN)", "static_permittivity": 11.8, "refractive_index": "1.818 (in r²SCAN)", "birefringence": "0.044 (in r²SCAN)", "lowest_optical_vibration_at_Γ_in_cm⁻¹": 59, "highest_vibration_at_Γ_without_the_longitudinal_shift_in_cm⁻¹": 770, "highest_vibration_at_Γ_with_the_longitudinal_shift_in_cm⁻¹": 798}, "notes_on_the_results": {"notes": ["Electronic permittivity ε∞, with the ions held: 3.35 along a, 3.20 along b and 3.37 along c, with a mean of 3.31. Well below the gap and above the vibrations, the mean gives a refractive index of 1.818, and the birefringence is 0.044.", "Born charges in e, as means over directions, with their range over an element's sites: Ca +2.39 to +2.49, Ga +2.64 to +2.79, O −1.99 to −1.93.", "Static permittivity, with the ions free and the cell held: 10.9 along a, 12.9 along b and 11.6 along c, with a mean of 11.8. Of the 8.47 that the ions add to the mean, 1.24 comes from the vibration at 99 cm⁻¹ (kinetic energy 36% Ca, 34% O and 30% Ga). The lowest vibration that adds 0.1 or more is at 59 cm⁻¹ (55% Ga, 30% O and 15% Ca), and adds 0.31. The polar vibrations' mean frequency, weighted by what each adds and taken over inverse squares, is 132 cm⁻¹.", "Optical vibrations at Γ, without the longitudinal shift, run from 59 to 770 cm⁻¹, and number 165. The lowest one's kinetic energy is 55% Ga, 30% O and 15% Ca, and the highest one's 92% O. With the field that a long polar wave brings, the highest frequency in any direction is 798 cm⁻¹."]}, "run_times": {"this_calculation": ["Our DFT code, r²SCAN+rVV10 finite-difference Γ-point phonons with their ground state (56 atoms, 3×3×3 k-mesh): 30 min on 16 vCPUs (AMD EPYC).", "Our DFT code, r²SCAN DFPT permittivity and Born charges with their ground state (56 atoms, 3×3×3 k-mesh, further k-points of its own for the field's response): 92 s on 16 vCPUs (Intel Xeon).", "Together these used 8.4 vCPU-hours."]}}